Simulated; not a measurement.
{"formula": "Ba2PbO4", "space_group": "I4/mmm", "property": "orbital make-up of the electronic states", "method": {"name": "r²SCAN, with Löwdin's projections of the states", "program": "our DFT code", "known_error": "In our tests on 61 crystals, our DFT code and VASP agreed within 0.05 eV on a centre and 1 point on a share nine times in ten, but another choice of orbitals often changes a share by 10 to 60% of itself, and typically moves a centre by 0.1 eV, or by 0.3 for an early metal's d and 0.7 for a metal's p."}, "notes": ["Our DFT code projects the states on free atoms' orbitals, made orthogonal by Löwdin's method, and our own script averages over energy, so counts and shares are approximate.", "A shell's centre is the mean energy of the middle 80% of its filled states, over all its element's atoms, and its marks are the means around their 10% and 90% points. Its count includes its share of the bonds, so a formally empty shell has one too.", "What a shell has below the lowest energy that is counted, as in the 2s bands of N, O and F, is left out, so its count can be short.", "Energies are from the valence-band top, and states are counted down to −12 eV, or −17 for Ba 5p and Pb 6s. A shell may have gaps between its marks, so its centre is a mean and needn't be a level. Weight in a distant band can pull a mark far out, and the centre too.", "The shares of the highest filled and the lowest empty state are means over any states that are degenerate with them. Those within 0.3 eV can differ, since a flatter band nearby can outweigh that state.", "The rest of the states lies in shells that aren't named, such as most elements' outer s, or in no orbital, as between the atoms. Most metals' empty p shells aren't projected on, so their neighbours' counts and shares take in part of that weight.", "The empty d shell of Ba is projected on for the shares, and not for the counts.", "The d shell of Ba is wide enough to take in part of the neighbours' states, so its weight in the filled states can be too high.", "These states are calculated without spin–orbit coupling, which would split Ba 5p and Pb 6p.", "The remaining notes are on the crystal's structure and ground state.", "The gap in r²SCAN is typically 20 to 30% too narrow, by our tests."], "caution": "The crystal's structure or ground state is in some doubt; see the notes after the results.", "values": {"filled_shells": {"Ba 5p": {"electrons_per_atom": 5.9, "centre_eV": -10.74, "lower_mark_eV": -11.0, "upper_mark_eV": -10.2}, "Pb 6s": {"electrons_per_atom": 0.9, "centre_eV": -6.64, "lower_mark_eV": -8.7, "upper_mark_eV": -4.1}, "Pb 6p": {"electrons_per_atom": 0.9, "centre_eV": -2.99, "lower_mark_eV": -6.5, "upper_mark_eV": -1.5}, "O 2p": {"electrons_per_atom": 5.2, "centre_eV": -1.24, "lower_mark_eV": -3.7, "upper_mark_eV": -0.3}}, "shares_within_0.3_eV_of_the_valence_band_top_percent": {"O 2p": 92, "Ba 5d": 2, "the rest": 6}, "shares_within_0.3_eV_of_the_conduction_band_bottom_percent": {"O 2p": 46, "Pb 6s": 25, "Ba 5d": 6, "the rest": 22}, "shares_of_the_highest_filled_state_percent": {"O 2p": 90, "Ba 5d": 2, "the rest": 7}, "shares_of_the_lowest_empty_state_percent": {"O 2p": 44, "Pb 6s": 23, "Ba 5d": 7, "the rest": 25}}, "structure": {"cell": {"a": 4.328, "c": 13.273}, "sites": [["Ba", "4e", 0, 0, 0.3555], ["Pb", "2a", 0, 0, 0], ["O", "4c", 0, 0.5, 0], ["O", "4e", 0, 0, 0.1625]], "relaxed_in": "r²SCAN", "starting_structure": "a measured one from the Crystallography Open Database"}, "ground_state": {"method": "r²SCAN", "program": "our DFT code", "energy_above_hull_meV_per_atom": 0, "magnetic_order": "none"}, "notes_on_the_results": {"notes": ["The highest energy at which Ba 5p holds most of the states is −10.35 eV, and the next band begins 2.25 eV above that.", "The remaining notes are on the crystal's structure and ground state.", "Learned potentials relaxed some other structures of this formula and put them higher, and DFT didn't calculate them, so one may still be lower."]}, "run_times": {"this_property": ["Our DFT code, r²SCAN single point with density of states, 2 runs (7 atoms, 6×6×6 k-mesh, 14×14×14 k-mesh for the density of states): 7 to 9 s each on 16 vCPUs (AMD EPYC).", "Of these, the runs added for the analysis of the shells (methods run: r²SCAN) used 1.9 vCPU-minutes.", "Of these, the runs added for the analysis of the band edges (methods run: r²SCAN) used 2.4 vCPU-minutes.", "A calculation may also rest on runs that weren't added for it."]}}